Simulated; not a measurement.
{"formula": "La8InAl7O24", "space_group": "Pm-3m", "property": "refractive index and optical absorption", "method": {"name": "r²SCAN by independent particles, moved to HSE06's gap, without excitons, local fields, phonons or spin–orbit coupling", "program": "dft", "known_error": "In our tests on 54 crystals with direct gaps over 1.2 eV, it missed the refractive index measured below the gap by 3% on average, while Abbe numbers were about a quarter too high, and absorption near the edge was often only half the measured."}, "notes": ["r²SCAN misplaces the f levels of La, so the transitions from or to them are unreliable.", "The remaining notes are on the crystal's structure and ground state.", "The gap in r²SCAN is typically 20 to 30% too narrow, by our tests."], "structure": {"cell": {"a": 7.663}, "sites": [["La", "8g", 0.2528, 0.2528, 0.2528], ["In", "1a", 0, 0, 0], ["Al", "1b", 0.5, 0.5, 0.5], ["Al", "3c", 0, 0.5, 0.5], ["Al", "3d", 0.5, 0, 0], ["O", "6e", 0.2667, 0, 0], ["O", "6f", 0.2517, 0.5, 0.5], ["O", "12h", 0.2527, 0.5, 0]], "relaxed_in": "r²SCAN", "starting_structure": "a calculated one from the Materials Project"}, "values": {"refractive_index_at_long_wavelengths": 2.05, "electronic_permittivity": 4.19, "refractive_index_at_589_nm": 2.08, "abbe_number": 40, "onset_of_direct_absorption_at_1_per_μm_eV": 5.5, "onset_above_band_gap_eV": 0.82, "onset_of_direct_absorption_at_10_per_μm_eV": 5.66, "direct_absorption_at_589_nm_per_μm": 0, "efficiency_of_an_ideal_solar_cell_0.5_μm_thick_by_direct_absorption_percent": 0.0}, "ground_state": {"method": "r²SCAN", "program": "dft", "energy_above_hull_meV_per_atom": 47, "magnetic_order": "none"}, "notes_on_the_results": {"notes": ["Every transition is moved up by 0.85 eV, which makes the least direct gap 4.69 eV, as in HSE06. That is also its band gap. The calculated cell is nearly 8 copies of a smaller one, whose bands it folds together, so the least direct gap here may be an indirect gap of that smaller cell.", "The transition across r²SCAN's least direct gap, at Γ in this cell's folded zone, is forbidden or nearly so: its Kane energy 2|p|²/m is under 0.01 eV. The first transition at that point whose mean Kane energy is 1 eV or more lies 0.95 eV higher.", "Direct absorption that is under 1 per μm, but can still matter in a thick piece, begins at the least direct gap of 4.69 eV.", "Up to 12 eV, the mean ε₂, smoothed by 0.1 eV, has peaks of 4.7 at 6.7 eV and 7.2 at 8.5 eV.", "The onsets share the error of HSE06's gap. In our tests on crystals other than halides to which it gave 4 to 6 eV, HSE06 missed 14 measured band gaps by 0.4 eV on average, nearly always too narrow, and 28 edges of absorption by as much, either way."]}, "run_times": {"this_property": ["HSE06 single point with band energies (40 atoms, 3×3×3 k-mesh, bands at 3 k-points): 54 s on 16 vCPUs (Intel Xeon).", "r²SCAN single point with independent-particle optics (40 atoms, 54 k-points, 333 bands, k·p interpolation between the k-points): 2.3 min on 4 vCPUs (AMD EPYC).", "r²SCAN single point with independent-particle optics (40 atoms, 54 k-points, 1 k-point for the optics, 160 empty bands): 50 s on 4 vCPUs (AMD EPYC).", "Together these used 27 vCPU-minutes."]}}